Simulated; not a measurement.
{"formula": "CoNiRh", "space_group": "I4mm", "property": "magnetic ground state among collinear orders", "method": {"name": "r²SCAN", "program": "dft", "known_error": "On metals of V to Ni other than oxides and halides in our tests, it told rightly whether a magnet has a net moment or is an antiferromagnet in 82 of 96, made strong magnets' net moments 14% too large on average, and gave moments to 13 of 22 that have no magnetic order. Its competing phases and elements may have used any of our builds. Put on one zero, their energies agreed within 0.13 meV per atom in nine of ten, but about one magnetic run in fifty ended in another state."}, "notes": ["The moments are spins alone, and a site's is that within a sphere whose radius is about 0.4 of its atom's shortest bond.", "Moments that are too large can reverse the polarisation's sign, as they do in iron.", "r²SCAN puts the magnetic metals Cr, Fe and Co too low in energy beside many of their compounds, so one that has been made can seem unstable, most of all where that element is among its competing phases.", "In our tests r²SCAN made most magnetic metals' net moments too large, a few by over half. A weak moment can be several times too large, and even a large one may not be real."], "caution": "Some of these results are doubtful; see the notes after them.", "structure": {"cell": {"a": 2.607, "c": 10.539}, "sites": [["Co", "2a", 0, 0, 0], ["Ni", "2a", 0, 0, 0.3451], ["Rh", "2a", 0, 0, 0.6697]], "relaxed_in": "r²SCAN", "starting_structure": "a calculated one from the Alexandria database"}, "values": {"magnetic_order": "ferromagnetic", "kind_of_order_is_decided_in_this_method": true, "net_moment_μB_per_formula_unit": 3.66, "magnetisation_T": 1.19, "site_moments_μB": {"Co": 2.14, "Ni": 0.9, "Rh": 0.84}, "spin_polarisation_at_fermi_level_percent": -51, "list_of_orders": [{"order": "parallel spins", "energy_meV_per_magnetic_atom": 0}, {"order": "spins opposed in none of the Co–Ni pairs at 2.46 Å, none of the Co–Co pairs at 2.61 Å and half of the Ni–Rh pairs at 2.61 Å", "energy_meV_per_magnetic_atom": 38}, {"order": "spins opposed in none of the Co–Ni pairs at 2.46 Å, none of the Co–Co pairs at 2.61 Å and all of the Ni–Rh pairs at 2.61 Å (0.7 μB on Ni and 0.5 μB on Rh)", "energy_meV_per_magnetic_atom": 79}]}, "ground_state": {"method": "r²SCAN", "program": "dft", "energy_above_hull_meV_per_atom": 45}, "notes_on_the_results": {"notes": ["By their coarse meshes of k-points, the list's energies can be several meV off.", "The polarisation is averaged over about 0.1 eV, and is negative since it favours the minority spin.", "This is the lowest state found from 17 collinear starts. The list's distances and energies, per Co or Ni atom, are from rougher runs with fewer k-points, on the structure relaxed from parallel spins. With the two compared states relaxed and with the full k-points, the best other state of short period (spins opposed in none of the Co–Ni pairs at 2.46 Å, none of Co–Co at 2.61 Å and all of Ni–Rh at 2.61 Å) lies 78 meV per Co or Ni atom higher. An order that turns over less often, as with two layers up and two down, or unevenly, as with one spin in four, lies closer to parallel spins, at +38 meV per Co or Ni atom with the full k-points, but isn't counted as the best other state. The list leaves out further states, from +189 up.", "The ground state leaves out spin–orbit coupling, which is strong on Rh, and can change or remove the moments, and with them the order and any gap."]}}